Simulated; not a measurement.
{"formula": "Na2RhTeO6", "space_group": "R3", "property": "magnetic ground state among collinear orders", "method": {"name": "r²SCAN", "program": "dft", "known_error": "On insulators without a U in our tests, it told rightly whether a magnet has a net moment or is an antiferromagnet in 124 of 135, missed measured ordered moments by 0.4 μB on average, and gave an order to 9 of 22 that really have none. Its competing phases and elements may have used any of our builds. Put on one zero, their energies agreed within 0.13 meV per atom in nine of ten, but about one magnetic run in fifty ended in another state."}, "notes": ["The moments are spins alone, and a site's is that within a sphere whose radius is about 0.4 of its atom's shortest bond. That holds only a third to three quarters of a 4d or 5d ion's spin.", "A label such as O1 counts that element's sites, in the structure's order.", "The values with spin–orbit coupling rest on a further run, with no atom moved and the spins started along c. All the others leave it out.", "The magnetic orders were compared without spin–orbit coupling, which is strong on Rh, and can change which is lowest.", "The nearest spins form triangles, whose three spins can't all be opposed. So a non-collinear order, which this search leaves out, may be lower."], "caution": "Some of these results are doubtful; see the notes after them.", "structure": {"cell": {"a": 5.238, "c": 15.808}, "sites": [["Na", "3a", 0, 0, 0], ["Na", "3a", 0, 0, 0.2817], ["Rh", "3a", 0, 0, 0.4753], ["Te", "3a", 0, 0, 0.8019], ["O", "9b", -0.0003, 0.3803, 0.0691], ["O", "9b", 0.0528, 0.7045, 0.5415]], "relaxed_in": "r²SCAN", "starting_structure": "a calculated one, made by putting other elements into a structure from the Materials Project or the Crystallography Open Database and relaxing it with the learned potential PET-OMat"}, "values": {"magnetic_order": "antiferromagnetic", "kind_of_order_is_decided_in_this_method": false, "net_moment_μB_per_formula_unit": 0.0, "site_moments_μB": {"Rh": [0.5, -0.5], "O1": [0.11, -0.11, 0.0], "O2": [0.13, -0.13, 0.03, -0.03, 0.0]}, "with_spin_orbit": {"sizes_of_spin_moments_μB": {"Rh": 0.49}}, "without_it_on_the_same_k_points": {"sizes_of_spin_moments_μB": {"Rh": 0.5}}, "list_of_orders_from_another_structure_or_filling": [{"order": "spins opposed in 2/3 of the Rh–Rh pairs at 5.23 Å and 1/3 at 6.08 Å", "energy_meV_per_magnetic_atom": -1.6}, {"order": "spins opposed in 2/3 of the Rh–Rh pairs at 5.23 Å and 2/3 at 6.08 Å", "energy_meV_per_magnetic_atom": -0.6}, {"order": "parallel spins", "energy_meV_per_magnetic_atom": 0}, {"order": "the ground state's order (spins opposed in 2/3 of the Rh–Rh pairs at 5.23 Å and half at 6.08 Å)", "energy_meV_per_magnetic_atom": 1.8}]}, "ground_state": {"method": "r²SCAN", "program": "dft", "energy_above_hull_meV_per_atom": 6}, "notes_on_the_results": {"notes": ["By their coarse meshes of k-points, the list's energies can be several meV off.", "The runs in the list of orders had another structure, spin state or filling of the orbitals than the ground state, so their energies don't measure the coupling of its spins.", "The magnetic order is undecided, since the lowest states are too close to rank with confidence. One of them has a net moment of 1.0 μB per formula unit, and the values are for another. Spins are opposed in 2/3 of the Rh–Rh pairs at 5.24 Å and in half at 6.08 Å.", "This is the lowest state found from eight collinear starts. The list's distances and energies, per Rh, are from rougher runs with fewer k-points, on the structure to which parallel spins first relaxed. With the two compared states relaxed and with the full k-points, this state lies 0.7 meV per Rh below parallel spins. The order that is lowest in the list has no final run to set against this one, so the pattern of the opposed spins is in doubt. The gap depends on the order: in r²SCAN and on the same k-points, another state, with a net moment of 1.0 μB per formula unit, has a gap that is 0.13 eV narrower. The list leaves out further states, from +2.0 up. In the list, the state at 0 is a metal.", "Parallel spins gain 81 meV per Rh on leaving the crystal's symmetry, under which the electrons share a degenerate level's orbitals equally. That comes from filling some of those orbitals rather than others, together with the distortion, and mostly from the filling if the atoms hardly move. The comparison of the orders allows for it.", "In its magnetic order, a distortion strains the crystal by up to 0.6% and shifts atoms by up to 0.06 Å, which is averaged out in the structure that is given. Before that averaging, Rh has 6 O at 1.94 to 2.04 Å.", "Without a U, the gap in r²SCAN of a compound with moments on an open d shell can be several times too narrow."]}}